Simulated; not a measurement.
{"formula": "NaGdRe4O16·4H2O", "space_group": "P-4n2", "property": "band gap", "method": {"name": "HSE06, without phonons or spin–orbit coupling, but for the values that name the coupling", "program": "dft", "known_error": "In our tests on 35 oxides of early transition metals to which it gave over 4 eV, HSE06's gap was always wider than the measured one, mostly an edge of absorption, by 1.0 eV on average."}, "notes": ["The least direct gap is taken within one spin.", "HSE06's band edges were sought on its k-mesh, at points where the ground state's bands lie at or near their edges, and where its own levels pointed to a narrower gap. So a place that symmetry doesn't fix is usually taken from those bands, and is only rough.", "That is with the moments along c, and is only an estimate, since a magnet's band edges may be other states in the two methods.", "Coordinates of k are in the reciprocal axes of the conventional cell.", "The remaining notes are on the crystal's structure and ground state.", "r²SCAN can choose the wrong magnetic order, or give one to a crystal that really has none."], "caution": "The crystal's structure or ground state is in some doubt; see the notes after the results.", "structure": {"cell": {"a": 12.476, "c": 5.731}, "sites": [["Na", "2a", 0, 0, 0], ["Gd", "2c", 0, 0.5, 0.25], ["Re", "8i", 0.0918, 0.2098, 0.4445], ["O", "8i", 0.0225, 0.141, 0.6562], ["O", "8i", 0.0511, 0.1699, 0.1696], ["O", "8i", 0.0591, 0.6463, 1.014], ["O", "8i", 0.0631, 0.3463, 0.4656], ["O", "8i", 0.1913, 0.7726, 0.5168], ["H", "8i", 0.0225, 0.7151, 0.0175], ["H", "8i", 0.1352, 0.6618, -0.0074]], "relaxed_in": "r²SCAN", "starting_structure": "a measured one from the Crystallography Open Database"}, "values": {"band_gap_eV": 5.76, "gap_type": "indirect", "valence_top_at": "M", "conduction_bottom_at": "near k = (0, 0, 0.43)", "least_direct_gap_eV": 5.81, "least_direct_gap_at": "M", "band_gap_with_spin_orbit_eV": 5.72}, "ground_state": {"method": "r²SCAN", "program": "dft", "energy_above_hull_meV_per_atom": 4, "band_gap_eV": 4.66, "band_gap_with_spin_orbit_eV": 4.63, "magnetic_order": "ferromagnetic", "kind_of_order_is_decided_in_this_method": false}, "notes_on_the_results": {"notes": ["Both edges belong to the majority spin.", "The gap with spin–orbit coupling is HSE06's, less the 0.04 eV that the coupling takes from the gap in r²SCAN on this structure.", "The remaining notes are on the crystal's structure and ground state.", "The crystal's relaxation moved far from the starting structure.", "The magnetic order is undecided, since the lowest states are too close to rank with confidence."]}, "run_times": {"this_property": ["HSE06 single point with band energies (68 atoms, 8 k-points, bands at 5 k-points, spin-polarised): 2.7 min on 32 vCPUs (AMD EPYC)."]}}